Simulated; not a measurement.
{"formula": "Ni2TaAl", "space_group": "Fm-3m", "property": "surface energy and work function", "of": {"face": "(1 0 0)", "terminations": ["TaAl, with 2 Ni at 1.48 Å beneath it as cut", "2 Ni, with TaAl at 1.48 Å beneath it as cut"]}, "method": {"name": "r²SCAN on a slab", "program": "dft", "known_error": "In our r²SCAN tests, work functions were 0.2 eV too low on average and up to 0.7 (37 faces of 16 crystals), and five elements' mean surface energies within 21% of measurement; compounds' are untested."}, "notes": ["The slab has no spin, so any moment that Ni would take up at the face is left out.", "The surface stress is rough: in our test on one face of a metal, it went from 0.8 to 1.9 N/m with the mesh and the thickness.", "The cut breaks 22.7 Ni–Al (2.57 Å), 22.7 Ni–Ta (2.57 Å), 11.4 Ni–Ni (2.97 Å) and 11.4 Ta–Al (2.97 Å) bonds per nm², for the two new faces together.", "The slab's two sides differ, so its energy and stress are their means, and any pair of numbers is in the order of the terminations.", "The slab is bare and stoichiometric. A learned potential (PET-OMat) chose its cut and starting positions, from which r²SCAN relaxed it, with its middle held. A reconstruction may have been missed, and no other thickness was tried.", "The values leave out spin–orbit coupling.", "The remaining notes are on the crystal's structure and ground state.", "A real form can lie above another if it is made at high pressure or temperature. DFT can also misrank two forms, as r²SCAN puts rutile above anatase, and hcp Co above bcc."], "structure": {"cell": {"a": 5.935}, "sites": [["Ni", "8c", 0.25, 0.25, 0.25], ["Ta", "4a", 0, 0, 0], ["Al", "4b", 0.5, 0.5, 0.5]], "relaxed_in": "r²SCAN", "starting_structure": "a calculated one from the Materials Project", "slab": {"atoms": 20, "thickness_A": 14.8, "surface_cell": {"a": 4.2, "b": 4.2, "gamma": 90.0}}}, "values": {"mean_surface_energy_J_per_m2": 2.77, "work_function_eV": [4.25, 4.69], "mean_tensile_surface_stress_averaged_over_directions_N_per_m": 3.4, "outer_atoms_move_out_from_slab_middle_A": [{"Ta": -0.06, "Al": 0.01}, {"Ni": -0.15}]}, "ground_state": {"method": "r²SCAN", "program": "dft", "energy_above_hull_meV_per_atom": 13, "magnetic_order": "none"}, "notes_on_the_results": {"notes": ["Another cut of this face gives 2.85 J/m².", "The remaining notes are on the crystal's structure and ground state.", "The crystal lies 13 meV per atom above another structure of this formula, one from Alexandria in space group P6_3/mmc."]}, "run_times": {"this_property": ["The learned potential PET-OMat, first guess at the structure, which DFT may not use (4 atoms): 6 s on 4 vCPUs (Intel Xeon).", "The learned potential PET-OMat, screening and relaxations of candidate slabs, 3 runs (at most 112 atoms): from 23 s (1 face) to 86 s (7 faces) on 16 vCPUs, summing to 2.2 min.", "r²SCAN relaxation in a fixed cell, 5 runs (cell with vacuum): from 22 s (20 atoms, 81 k-points, 6 steps) to 45 s (40 atoms, 45 k-points, 5 steps) on 16 vCPUs, summing to 3.0 min.", "r²SCAN single point, 7 runs: from 20 s (20 atoms, 169 k-points, cell with vacuum) to 68 s (40 atoms, 104 k-points, cell with vacuum) on 16 vCPUs (AMD EPYC), summing to 4.5 min.", "r²SCAN single point, 3 runs (4 atoms): from 18 s (3,211 k-points) to 38 s (4,030 k-points) on 4 vCPUs (AMD EPYC), summing to 79 s.", "Together these used 2.7 vCPU-hours.", "These runs were for 5 cuts of its faces together."]}}